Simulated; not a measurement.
{"formula": "YCuO2", "space_group": "R-3m", "property": "spin–orbit splittings at the band edges", "method": {"name": "r²SCAN with spin–orbit coupling", "program": "dft", "known_error": "In our tests on 11 semiconductors with no atom heavier than tellurium, r²SCAN's split-off energies were typically 5% under the measured ones (in Carrier and Wei, arXiv:cond-mat/0403409), while its gaps are usually too narrow, and its spin splittings have had only one test against measurement (Sakano et al., arXiv:1205.3005)."}, "notes": ["The bands, and so the gap, were made self-consistent with spin–orbit coupling, with no atom moved.", "The crystal has an inversion, which with time reversal keeps every level twofold, so no band's spins are split.", "Coordinates of k are in the reciprocal axes of the conventional cell.", "The remaining notes are on the crystal's structure and ground state.", "r²SCAN binds monovalent Cu in oxides too weakly against divalent Cu and the metal, by about 0.1 eV for each Cu atom in our test against measurement. So it makes Cu₂O unstable against CuO and Cu, though the real one is stable.", "r²SCAN puts Cu's and Ag's filled d levels too high, so such a compound's gap is typically 0.8 to 1.5 eV too narrow, and can close."], "values": {"r²SCAN_gap_without_the_coupling_eV": 2.92, "r²SCAN_gap_with_the_coupling_eV": 2.89, "valence_top_at": "near k = (0.36, 0.28, 0.5)", "conduction_bottom_at": "zone-boundary point k = (0.5, 0, 0.5)", "valence_spin_splitting_meV": 0, "valence_spin_splitting_coefficient_α_eV_Å": 0, "conduction_spin_splitting_meV": 0, "conduction_spin_splitting_coefficient_α_eV_Å": 0}, "measured": ["Measured on CuYO2 (phase not stated): optical gap 3.5 eV."], "structure": {"cell": {"a": 3.533, "c": 17.001}, "sites": [["Y", "3a", 0, 0, 0], ["Cu", "3b", 0, 0, 0.5], ["O", "6c", 0, 0, 0.3936]], "relaxed_in": "r²SCAN", "starting_structure": "a calculated one from the Materials Project"}, "ground_state": {"method": "r²SCAN", "program": "dft", "energy_above_hull_meV_per_atom": 21, "magnetic_order": "none"}, "notes_on_the_results": {"notes": ["Without the coupling, neither edge is a threefold level that lies clear of the other bands, so no split-off energy is given."]}, "run_times": {"this_property": ["r²SCAN+SOC single point with band energies (4 atoms, 196 k-points, with a search for the band edges): 40 s on 4 vCPUs (Intel Xeon)."]}}